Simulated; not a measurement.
{"material": "amorphous Zr₇₇Al₂₃ oxide", "nominal_atomic_percent": {"Al": 7.97, "O": 65.34, "Zr": 26.69}, "how_its_cells_were_made": "The learned potential PET-MAD-S 1.6 cooled 6 melts of about 100 atoms (starting temperature 3200 to 3900 K) at 70 to 85 K/ps, with its pressure corrected to DFT's, to 45% of their starting temperature, and then to 300 K in a few ps. VASP, in r²SCAN+rVV10 without spin, then relaxed each glass's atoms and volume at 0 K. Springs kept the hot anions from pairing. So fast a quench leaves more disorder than a real glass has, and the composition may really crystallise or unmix.", "cell": "Number 1 of 6. One cell's values scatter about the glass's.", "atoms_in_the_cell": {"Al": 8, "O": 66, "Zr": 27}, "structure": {"method": "A learned potential's quench, last relaxed in r²SCAN+rVV10 by our DFT code.", "cubic_cell_side_angstrom": 10.743, "positions_angstrom": {"Al": [[6.44, 5.27, 4.32], [5.55, 10.53, 4.46], [3.97, 5.97, 5.66], [5.88, 2.58, 7.92], [8.18, 4.71, 9.12], [3.35, 4.52, 10.67], [8.34, 6.48, 6.41], [10.02, 7.91, 1.2]], "O": [[2.82, 7.8, 2.04], [6.11, 0.13, 2.81], [7.98, 8.56, 3.32], [4.88, 6.65, 7.05], [4.08, 2.96, 0.45], [9.96, 1.63, 6.49], [8.01, 8.15, 6.94], [2.85, 2.59, 3.23], [0.1, 4.56, 1.59], [6.67, 10.24, 5.76], [0.83, 5.16, 7.47], [4.3, 2.81, 7.22], [7.92, 4.29, 4.24], [2.02, 2.21, 6.09], [2.08, 9.83, 5.31], [2.14, 7.53, 8.56], [4.39, 0.14, 0.48], [4.82, 8.96, 4.7], [9.83, 5.17, 9.78], [1.05, 7.38, 3.94], [4.38, 9.58, 7.28], [2.78, 4.7, 6.02], [6.11, 8.47, 8.48], [7.24, 1.89, 0.54], [0.95, 2.15, 1.21], [4.28, 8.11, 10.22], [10.53, 3.91, 4.94], [0.87, 10.32, 7.51], [2.99, 5.37, 1.42], [5.83, 2.77, 2.45], [9.29, 2.87, 2.41], [8.63, 0.17, 2.01], [1.25, 2.29, 8.96], [4.12, 6.6, 3.96], [6.95, 9.97, 10.35], [5.13, 5.47, 0.19], [8.41, 4.88, 7.18], [9.98, 0.94, 10.41], [8.56, 10.42, 8.32], [6.52, 3.71, 9.15], [1.19, 10.15, 0.43], [7.25, 6.36, 9.15], [9.82, 6.69, 5.48], [3.78, 4.91, 8.92], [10.57, 9.14, 2.35], [3.15, 10.3, 2.65], [8.03, 1.62, 4.73], [7.47, 2.09, 7.21], [2.61, 7.3, 5.88], [1.66, 4.91, 3.69], [5.08, 4.5, 5.09], [7.88, 4.59, 0.6], [0.41, 1.14, 3.62], [4.63, 1.24, 4.51], [8.54, 8.24, 0.44], [9.76, 6.66, 2.47], [5.86, 1.1, 8.87], [6.9, 6.61, 5.35], [9.88, 9.95, 5.27], [0.67, 7.2, 0.42], [6.47, 5.63, 2.61], [5.46, 8.35, 1.78], [1.64, 4.52, 9.97], [2.86, 10.21, 9.25], [9.97, 7.82, 8.74], [9.03, 3.0, 9.27]], "Zr": [[3.06, 9.37, 0.72], [2.94, 8.52, 4.02], [7.96, 1.29, 9.5], [2.49, 8.97, 7.3], [1.34, 6.24, 2.17], [10.71, 3.34, 10.45], [0.99, 0.36, 9.32], [9.75, 8.31, 4.1], [5.17, 6.58, 9.12], [10.61, 0.4, 1.7], [2.36, 3.8, 7.91], [8.72, 4.89, 2.31], [4.73, 6.55, 1.98], [8.11, 8.45, 9.13], [5.02, 10.09, 9.27], [0.81, 3.14, 3.05], [7.61, 1.75, 2.77], [5.99, 8.31, 6.38], [0.82, 0.67, 5.59], [3.75, 2.89, 5.17], [6.07, 3.57, 0.5], [4.19, 1.38, 2.19], [7.15, 9.37, 1.64], [8.82, 3.25, 5.86], [0.94, 5.71, 5.43], [0.55, 6.46, 9.18], [8.45, 0.19, 6.35]]}}, "density": {"method": "The volume that VASP's r²SCAN+rVV10 gave after the learned potential's quench.", "known_error": "It was 4% from the measured density (root mean square) in 45 oxide glasses and dense films.", "g_per_cm3": 5.0}, "thermal_conductivity": {"method": "Calculated by the harmonic theory of Allen and Feldman, in r²SCAN+rVV10 without spin, by our plane-wave PAW DFT code. That relaxed the cell's atoms again at its volume, to 0.003 eV/Å, and found its force constants by perturbation theory, at 500 eV and Γ. They were interpolated to 4×4×4 wavevectors, with the long-ranged forces of the Born charges. A mode's diffusivity sums its couplings to the others by the heat flux, and we gave that sum's delta function a Gaussian's standard deviation of 1.2 meV, which is four spacings of the lower half of the modes. The modes have Bose–Einstein statistics, and the structure is frozen at every temperature. Anharmonicity, the long free paths of sound waves, any electrons' heat and a film's interfaces are left out.", "known_error": "It usually reads low, and it failed its check on films. For about 55 bulk oxide glasses at room temperature, it gave a median 0.8 of the measured value, and 0.65 to 1.1 for eight in ten. About a quarter of those were measured as diffusivities, which we multiplied by our own heat capacities. For 19 oxide and nitride films the median was 0.8 too, but that range was 0.5 to 1.6, and it predicted the changes between one laboratory's films no better than assuming none. In–Zn and In–Ga–Zn oxides read 0.45 to 0.75, and no oxide of Hf or Zr could be checked. Other temperatures are nearly unchecked, and the cold values can be much lower still, as Si₃N₄'s was at 100 K.", "at_300_k_w_per_m_k": 1.05, "along_x_y_and_z_at_300_k_w_per_m_k": [1.0, 1.08, 1.06], "by_temperature_w_per_m_k": {"100 K": 0.485, "150 K": 0.702, "200 K": 0.859, "250 K": 0.97, "300 K": 1.05, "400 K": 1.15, "500 K": 1.2, "600 K": 1.23}}, "dielectric_response": {"method": "Perturbation theory in r²SCAN+rVV10 by our DFT code, on a shifted 2×2×2 mesh, with the ions' part from the harmonic modes at Γ. One soft mode can dominate that part in a cell.", "known_error": "These weren't themselves checked against measurements. In 356 oxide cells both constants were a median 2% above those of a method in VASP, whose static constant erred by about 25% against measured oxides. That one was 1.6 to 1.8 times too high for five of nine films with much La or Zr, and only 0.4 to 0.6 of the four highest measured constants, those of Nb₂O₅, SrTa₂O₆, LaLuO₃ and a bismuth borate.", "electronic_dielectric_constant": 4.29, "static_dielectric_constant": 19.2, "mean_born_charges_e": {"Al": 3.03, "O": -2.45, "Zr": 5.09}}, "run_times": ["r²SCAN+rVV10 relaxation, perturbation theory with a field and Allen–Feldman sums in our DFT code (101 atoms): 466 s on 16 vCPUs (AMD EPYC)."]}